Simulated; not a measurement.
{"formula": "PrCu3Fe4O12", "space_group": "Im-3", "property": "magnetic ordering temperature, exchange couplings and magnons", "method": {"name": "r²SCAN linear response, with a classical Monte Carlo", "program": "Our DFT code and UppASD 6.0.2"}, "notes": ["The spins are turned slightly, with all the electrons free to relax, and the energy is mapped on E = −Σ J e·e over pairs of unit vectors, so a positive J favours parallel spins.", "The magnons are from linear spin-wave theory without anisotropy.", "The response leaves out the U with which the crystal was relaxed.", "The Curie–Weiss temperature is much rougher than an ordering temperature, and can have the wrong sign where couplings compete.", "A coupling's neighbours are the number of such pairs that an atom of its first site has, on average.", "With the same couplings, quantum spins S would have mean-field and Curie–Weiss temperatures (S + 1)/S times as large as these classical ones.", "The remaining notes are on the crystal's structure and ground state.", "The measured crystal that matches it was made under high pressure, and may be only metastable at normal pressure.", "Pr is calculated as trivalent, with its 4f electrons held in the core, so their moment and levels are left out. Its PAW file is pslibrary's, regenerated with an added f projector that was set by agreement with VASP.", "Pr's filled 4f level can really lie above the anions' bands, and narrow the gap greatly.", "In our tests on oxides, the gap in r²SCAN with a U missed measured ones by 0.5 eV on average, and was about as often too wide as too narrow.", "r²SCAN+U can choose the wrong magnetic order, or give one to a crystal that really has none."], "structure": {"cell": {"a": 7.415}, "sites": [["Pr", "2a", 0, 0, 0], ["Cu", "6b", 0, 0.5, 0.5], ["Fe", "8c", 0.25, 0.25, 0.25], ["O", "24g", 0, 0.1672, 0.3112]], "relaxed_in": "r²SCAN+U (U = 3 eV on Cu and 2.5 eV on Fe)", "starting_structure": "a measured one from the Crystallography Open Database"}, "values": {"neel_temperature_without_4f_moments_K": 543, "mean_field_temperature_without_4f_moments_K": 750, "curie_weiss_temperature_without_4f_moments_K": -765, "model_keeps_the_order": true, "magnon_bandwidth_meV": 88, "fastest_magnon_speed_km_per_s": 28, "mean_spins_with_what_they_induce_μB": {"Fe": 4.71}, "chief_couplings": [{"pair": "Fe–Fe", "distance_Å": 3.71, "neighbours": 6, "spins": "opposed", "J_meV": -32.0}, {"pair": "Fe–Fe", "distance_Å": 5.24, "neighbours": 6, "spins": "parallel", "J_meV": -1.8}, {"pair": "Fe–Fe", "distance_Å": 5.24, "neighbours": 6, "spins": "parallel", "J_meV": 1.0}, {"pair": "Fe–Fe", "distance_Å": 7.41, "neighbours": 6, "spins": "parallel", "J_meV": 1.2}]}, "ground_state": {"method": "r²SCAN+U", "program": "our DFT code", "energy_above_hull_meV_per_atom": 18, "magnetic_order_without_4f_moments": "antiferromagnetic"}, "notes_on_the_results": {"notes": ["In this calculation it is an insulator. The 4f spins of Pr are left out, since those electrons are held in the core. So these results are for the other spins alone. In the real crystal the 4f spins couple to those, which can change the order, its temperature and its magnons, most where the other spins' own couplings are weak.", "All of one atom's couplings add up to: Fe +194 meV. In such a sum each counts as positive where it favours this order. The model fades them out between 7 and 14 Å, and each sum is of the faded ones, though the chief couplings are given whole. In the model, parallel spins lie 196 meV per spin above this order, with the structure held.", "In the model this order is stable against every small turn, so no spiral, canting or other order lies lower.", "The response is on a k-mesh of 125 points, with a smearing of 0.05 eV.", "For Cr, Mn, Fe and Ni, r²SCAN's couplings are usually too strong (judging by Alaei et al., arXiv:2504.15764). Classical spins order too low, which partly hides that in the temperature."]}, "run_times": {"this_property": ["Our DFT code, r²SCAN single point (40 atoms, 54 k-points, spin-polarised, light settings): 20 s on 16 vCPUs (AMD EPYC).", "Our DFT code, r²SCAN single point with exchange couplings (40 atoms, 5×5×5 k-mesh, spin-polarised): 20 min on 16 vCPUs (Intel Xeon).", "UppASD, classical Heisenberg Monte Carlo temperature scan with the model's ground state and spin waves (8 spins and 1,000 couplings per cell, supercells of some thousands of spins): 2.8 min on 2 vCPUs (AMD EPYC).", "Together these used 5.6 vCPU-hours."]}}